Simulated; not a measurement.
{"formula": "Hf2Ni3CuIn2", "space_group": "P3m1", "property": "orbital make-up of the electronic states", "method": {"name": "r²SCAN, with Löwdin's projections of the states", "program": "our DFT code", "known_error": "In our tests on 61 crystals, our DFT code and VASP agreed within 0.05 eV on a centre and 1 point on a share nine times in ten, but another choice of orbitals often changes a share by 10 to 60% of itself, and typically moves a centre by 0.1 eV, or by 0.3 for an early metal's d and 0.7 for a metal's p."}, "notes": ["Our DFT code projects the states on free atoms' orbitals, made orthogonal by Löwdin's method, and our own script averages over energy, so counts and shares are approximate.", "A shell's centre is the mean energy of the middle 80% of its filled states, over all its element's atoms, and its marks are the means around their 10% and 90% points. Its count includes its share of the bonds, so a formally empty shell has one too.", "Energies are from the Fermi level, and states are counted down to −12 eV, or −17 for Hf 5d, In 5s and In 5p. A shell may have gaps between its marks, so its centre is a mean and needn't be a level. Weight in a distant band can pull a mark far out, and the centre too.", "Densities of states are of both spins, and are converged to about 5%, except beside narrow peaks and in dips. Those at the Fermi level are averaged over about 0.1 eV, so beside a steep edge they take in its tail.", "The rest of the states lies in shells that aren't named, such as most elements' outer s, or in no orbital, as between the atoms. Most metals' empty p shells aren't projected on, so their neighbours' counts and shares take in part of that weight.", "These states are calculated without spin–orbit coupling, which would split Hf 5d and In 5p."], "values": {"filled_shells": {"Hf 5d": {"electrons_per_atom": 3.1, "centre_eV": -2.48, "lower_mark_eV": -5.6, "upper_mark_eV": -0.5}, "Ni 3d": {"electrons_per_atom": 8.8, "centre_eV": -2.01, "lower_mark_eV": -3.2, "upper_mark_eV": -1.1}, "Cu 3d": {"electrons_per_atom": 9.6, "centre_eV": -3.58, "lower_mark_eV": -4.3, "upper_mark_eV": -2.4}, "In 5s": {"electrons_per_atom": 1.2, "centre_eV": -6.6, "lower_mark_eV": -8.6, "upper_mark_eV": -2.6}, "In 5p": {"electrons_per_atom": 2.6, "centre_eV": -3.17, "lower_mark_eV": -6.2, "upper_mark_eV": -0.5}}, "states_at_the_fermi_level_per_eV_per_atom": 0.42, "mean_states_per_eV_per_atom_in_ranges_from_the_fermi_level": {"−1.5 to 0 eV": 0.94, "−0.3 to 0 eV": 0.51, "0 to 0.3 eV": 0.54, "0 to 1.5 eV": 0.39}, "shares_at_the_fermi_level_percent": {"Ni 3d": 34, "Hf 5d": 34, "In 5p": 20, "Cu 3d": 3, "In 5s": 1, "the rest": 9}, "states_at_the_fermi_level_per_eV_per_atom_of_its_element": {"Hf 5d": 0.57, "Ni 3d": 0.38, "Cu 3d": 0.092, "In 5s": 0.015, "In 5p": 0.34}}, "structure": {"cell": {"a": 4.291, "c": 7.953}, "sites": [["Hf", "1a", 0, 0, 0], ["Hf", "1b", "1/3", "2/3", 0.4872], ["Ni", "1a", 0, 0, 0.3341], ["Ni", "1a", 0, 0, 0.6547], ["Ni", "1b", "1/3", "2/3", 0.1477], ["Cu", "1b", "1/3", "2/3", 0.8356], ["In", "1c", "2/3", "1/3", 0.2434], ["In", "1c", "2/3", "1/3", 0.7317]], "relaxed_in": "r²SCAN", "starting_structure": "a calculated one from the Open Quantum Materials Database"}, "ground_state": {"method": "r²SCAN", "program": "our DFT code", "energy_above_hull_meV_per_atom": 33, "magnetic_order": "none"}, "notes_on_the_results": {"notes": ["Within 1.5 eV of the Fermi level the density of states, per eV and atom and averaged over about 0.1 eV, is highest (2.16) at −1.35 eV. It stays above half of that from −2.93 to −1.12 eV, which reaches beyond those 1.5 eV. Within 1.5 eV of the Fermi level it is lowest (0.23) at the upper end of that range."]}, "run_times": {"this_property": ["Our DFT code, r²SCAN single point with density of states (8 atoms, 500 k-points, 2,916-point k-mesh for the density of states): 50 s on 16 vCPUs (AMD EPYC)."]}}